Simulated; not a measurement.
{"formula": "Ba2BN2F", "space_group": "Pnma", "property": "point defect", "of": {"defect": "interstitial H"}, "method": {"name": "HSE06 supercell at one k-point, with the atoms held where r²SCAN left them after a search in PBEsol, and corrected for its size", "program": "VASP 6.6.1, with our DFT code for the band gap and the permittivities, and pydefect 0.10.1 for the correction", "known_error": "Hydrogen's levels were 0.09 eV from measured ones on average in eight semiconductors, though in wide gaps it came out deep where a shallow state is also seen."}, "notes": ["Charges from +1 to −1 were calculated, in a supercell of 72 atoms whose images lie 10.5 Å apart. There, at one mean-value k-point, away from Γ, VASP relaxed eleven defect structures with PBEsol, and then, with r²SCAN, the best at each charge that the defect held. A relaxation stops, often at its first step in the second functional, once it is predicted to gain under 4 meV more in the first or 8 meV in the second, and that gain is counted. One that runs out of steps may have up to 50 meV left. The size correction (after Kumagai and Oba) uses a static permittivity of 12.8 to 13.0 by axis.", "Only its likeliest places were calculated, so a lower one may have been missed. Only the nearest neighbours are listed, so longer bonds may be left out.", "The remaining notes are on the crystal's structure and ground state.", "The gap in r²SCAN is typically 20 to 30% too narrow, by our tests."], "caution": "Some of these results are doubtful; see the notes after them.", "structure": {"cell": {"a": 10.607, "b": 4.192, "c": 10.536}, "sites": [["Ba", "4c", 0.0287, 0.25, 0.1654], ["Ba", "4c", 0.1777, 0.25, 0.5144], ["B", "4c", 0.2226, 0.25, 0.8299], ["N", "4c", 0.1422, 0.25, 0.9293], ["N", "4c", 0.3111, 0.25, 0.7397], ["F", "4c", 0.4495, 0.25, 0.0949]], "relaxed_in": "r²SCAN", "starting_structure": "a guess, made by putting other elements into another crystal's structure, and relaxing or resizing it with learned potentials"}, "values": {"host_band_gap_eV": 3.69, "stable_charges": [1, -1], "transition_levels": [{"charges": "+1/-1", "above_valence_band_eV": 2.29, "below_conduction_band_eV": 1.4}]}, "ground_state": {"method": "r²SCAN", "program": "our DFT code", "energy_above_hull_meV_per_atom": 0, "magnetic_order": "none"}, "notes_on_the_results": {"notes": ["VASP then ran HSE06 on three of the defect's structures and on the perfect cell, with the atoms held. Those are the states that were stable in r²SCAN or might become so, and the hybrid hasn't tested any other charge. The valence-band top is the perfect cell's highest level, moved by r²SCAN's step from its k-point to the true top, and the gap of 3.7 eV is HSE06's by our DFT code.", "As the Fermi level rises through the gap, the defect's charge goes from +1 to −1. (+1/−1) lies 2.29 eV above the valence-band top and 1.40 eV below the conduction-band bottom. It takes more than one electron at once (negative U), and there the charge 0 lies 0.70 eV higher.", "Counting from the valence-band top, the study from r²SCAN's energies, in the same gap, has (+1/−1) at 2.19 eV.", "At a charge of +1, it has 1 N at 1.03 Å, and one N atom has moved 0.7 Å towards it. At a charge of −1, it has 1 B at 1.35 Å.", "HSE06 often makes so wide a gap too narrow, by a few tenths of an eV or, in the widest, by over 2 eV, so levels may lie further from one edge or both than is given, and one just inside the true gap may be missed."]}, "run_times": {"this_property": ["Our DFT code, r²SCAN single point (24 atoms, 24 k-points): 17 s on 4 vCPUs (AMD EPYC).", "Our DFT code, HSE06 single point with band energies (24 atoms, 32 k-points, bands at 1 k-point): 1.7 min on 32 vCPUs (AMD EPYC).", "Our DFT code, r²SCAN single point with band energies (24 atoms, 63 k-points, bands at 4 k-points): 26 s on 4 vCPUs (AMD EPYC).", "Our DFT code, r²SCAN DFPT Γ-point phonons, permittivity and Born charges with their ground state (24 atoms, 32 k-points, further k-points of its own for the field's response): 66 s on 16 vCPUs (AMD EPYC).", "pydefect, finite-size charge corrections, 15 runs: 1 to 3 s each on 4 vCPUs, summing to 32 s.", "Its runs, timed or not, include those on the perfect crystal, and the semilocal search for the defect's structures."]}}